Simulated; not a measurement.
{"formula": "AgHg2AlS4", "space_group": "I-42m", "property": "vacancy", "of": {"defect": "S vacancy", "charge": 0}, "method": {"name": "r²SCAN supercell, relaxed in a fixed cell", "program": "dft", "known_error": "In 25 pure metals the vacancy's energy was 0.3 eV from the measured one on average and up to 1.1 eV off, and five vacancies other than O's in compounds with a gap were 0.2 to 1.1 eV too low; no alloy or metallic compound was checked, and of magnetic compounds only two oxides, whose O vacancies were 0.3 and 0.9 eV too high."}, "notes": ["It is in a supercell of 64 atoms that repeats every 11.7 Å.", "In the compound the chemical potential of S is at most its element's, and wherever it is lower, the vacancy costs less by as much.", "Only the neutral defect was calculated, though in a crystal with a gap a charged one may cost less.", "The values leave out spin–orbit coupling.", "The remaining notes are on the crystal's structure and ground state.", "r²SCAN puts Cu's and Ag's filled d levels too high, so such a compound's gap is typically 0.6 to 1.1 eV too narrow, and can close."], "structure": {"cell": {"a": 5.837, "c": 11.056}, "sites": [["Ag", "2a", 0, 0, 0], ["Hg", "4d", 0, 0.5, 0.25], ["Al", "2b", 0, 0, 0.5], ["S", "8i", 0.2283, 0.2283, 0.3865]], "relaxed_in": "r²SCAN", "starting_structure": "a calculated one, made by putting other elements into a structure from the Materials Project or the Crystallography Open Database and relaxing it with the learned potential PET-OMat"}, "values": {"formation_energy_with_its_atom_put_in_its_element_eV": 1.9, "the_same_with_no_atom_moved_eV": 3.47, "element_as": "orthorhombic S₈ (space group Fddd)", "change_of_net_moment_muB": 0.0}, "ground_state": {"method": "r²SCAN", "program": "dft", "energy_above_hull_meV_per_atom": 22, "magnetic_order": "none"}, "notes_on_the_results": {"notes": ["Relaxing moves the nearest atoms: 1 Al by 0.63 Å outwards; 2 Hg by 0.78 Å inwards; 1 Ag by 0.44 Å inwards. The distances that shorten by 0.4 Å or more, to under 3.6 Å, are 2 Ag–Hg from 4.02 to 2.88 Å and 1 Hg–Hg from 4.13 to 2.80 Å.", "The crystal's gap in r²SCAN is 0.87 eV, and the vacancy leaves no level deep in it, and no free electrons or holes. Its filled levels lie in the valence band or near it, so any electrons that it frees lie that low, which doesn't rule out a deep donor.", "A learned potential (PET-OMat) gave DFT its first guess. It also pushed the atoms around this vacancy to look for other minima, and the lowest that it reached in that way led DFT to the same energy as another starting structure. From the undistorted crystal, DFT reached the same energy."]}, "run_times": {"this_property": ["The learned potential PET-OMat, relaxations of a supercell with a vacancy (63 atoms, 1 defect position): 66 s on 16 vCPUs (AMD EPYC).", "r²SCAN relaxation in a fixed cell (63 atoms, 9 k-points, 6 steps): 60 s on 16 vCPUs (AMD EPYC).", "r²SCAN relaxation in a fixed cell, 2 runs (9 k-points, 6 steps): 93 s (63 atoms) and 1.9 min (64 atoms) on 4 vCPUs.", "r²SCAN relaxation in a fixed cell (63 atoms, 9 k-points, 11 steps): 7 s on one H100 GPU.", "r²SCAN single point, 4 runs (63 atoms, 9 k-points, spin-polarised): 39 to 73 s each on 16 vCPUs, summing to 3.8 min.", "r²SCAN single point, 2 runs (63 atoms, 9 k-points, spin-polarised): 5 s each on one H100 GPU.", "r²SCAN single point, 4 runs: from 10 s (8 atoms, 72 k-points) to 6.1 min (63 atoms, 32 k-points) on 4 vCPUs (Intel Xeon), summing to 13 min.", "Together these used 2.7 vCPU-hours and 17 s of an H100.", "Its runs, timed or not, include those on the perfect crystal, but not any shared ones behind its element's energy."]}}